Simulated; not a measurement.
{"molecule": "MnMe(CO)3", "what": "The cross section and rate for the ionisation of tricarbonyl(methyl)manganese by electrons, with its polarisability, in the gas", "formula": "C4H3MnO3", "ligands": {"Me": "methyl", "CO": "carbonyl"}, "about": "Each species is calculated as one molecule in vacuum, in its lowest form found. Molecules are chosen to fill series, and some have never been made.", "series": ["The ions of MMe(CO)3, in the gas", "The ions of Mn(CO)3X, in the gas", "The ions of MnMe(CO)ₙ, in the gas"], "method": {"structure": "The lowest form found of the neutral, a singlet, from starts that the learned potential OrbMol-v2 proposed. It was relaxed in ωB97X-D3(BJ), in PySCF.", "cross_section": "The binary-encounter-Bethe (BEB) model of Kim and Rudd (Phys. Rev. A 50, 3954), a formula with no fitted constant, on the binding and kinetic energies of Hartree–Fock orbitals from PySCF 2.15.1. Those are in def2-TZVP. The level with the largest share (96%) of the orbital that ωB97X-D3(BJ)'s ion lacks is moved to ωB97M-V's vertical ionisation energy, as is any that lies above that, and the others keep Hartree–Fock's energies, which are often too deep. The rates depend strongly on those levels, so they're rougher than the peak. It's the total over all the ions that a collision gives, but leaves out excitation followed by autoionisation. Orbitals of like energies are listed together. Atoms beyond Ne have that basis uncontracted, and SBKJC core potentials, after Huo and Kim (Chem. Phys. Lett. 319, 576). Ionisation from those cores is left out.", "on_G₀W₀'s_levels": "The same sum, on ωB97X-D3(BJ)'s orbitals in that basis, with their binding energies from PySCF's G₀W₀ (density-fitted, by analytic continuation), and with no level moved. Each estimates a band of the photoelectron spectrum, without spin–orbit coupling, though beyond about 20 eV a real band often breaks up into satellites. Levels that DFT puts deeper than 40 eV only keep DFT's energies, and are marked so. A level's make-up is Löwdin's, in the free atoms' orbitals.", "dipole_and_polarisability": "ωB97M-V without its VV10 term, in PySCF, with all electrons in x2c-TZVPPall and diffuse functions. The polarisability is the electronic part alone, from the dipole in small static fields."}, "checks_against_measurements": ["On 1 measured peak cross section of a transition metal's compound, BEB on Hartree–Fock's levels is off by 0.30 Å² (2.0%), but that is too few to judge. BEB on G₀W₀'s levels is off by 9.7%.", "The rates, and the cross sections away from the peak, aren't checked.", "On 23 measured first photoelectron bands of transition metals' compounds (mostly closed shells), G₀W₀ is off by a mean of 0.25 eV (2.6%) and at most 0.7 eV, which passes the limit of 5% that was set beforehand. Their deeper levels aren't checked.", "On 16 measured polarisabilities (of hydrides, halides, three metallocenes and OsO4), ωB97M-V is off by a mean of 0.31 Å³ (3.6%), which passes the limit of 6% that was set beforehand, as do its trends. It had no case like this one, so this counts as unchecked."], "doubts": ["Some of these results are doubtful; see the notes after them."], "vertical_ionisation_energy_eV": {"ωB97M-V": 8.29, "PBE0-D3(BJ)": 8.39, "r²SCAN-D4": 8.58, "B2GP-PLYP-D3(BJ)": 9.13, "CCSD(T)": 8.6}, "Hartree–Fock_orbitals_[binding_eV,kinetic_eV,electrons]": [[9.5, 52.2, 2], [11.0, 127.2, 2, "moved to the ionisation energy"], [11.2, 103.1, 2], [11.7, 136.7, 2], [14.2, 31.8, 4], [16.7, 57.4, 4], [17.5, 54.2, 6], [18.0, 52.4, 6], [19.1, 51.2, 2], [22.0, 71.0, 4], [22.7, 61.4, 2], [24.2, 33.4, 2], [41.2, 77.6, 6], [67.4, 93.2, 6], [105.1, 50.9, 2], [308.2, 436.1, 8], [562.2, 794.4, 6]], "BEB_cross_section_Å²": {"10 eV": 0.181, "12 eV": 0.596, "15 eV": 1.42, "20 eV": 3.49, "30 eV": 7.8, "50 eV": 12.0, "70 eV": 13.5, "100 eV": 13.9, "200 eV": 12.1, "500 eV": 7.68, "1000 eV": 4.81}, "its_peak": {"eV": 95, "Å²": 13.9}, "BEB_rate_coefficient_for_Maxwellian_electrons_m³_per_s": {"kT = 2 eV": {"value": 3.1e-16, "with_the_methods'_highest_and_lowest_ionisation_energies": [2.5e-16, 3.1e-16]}, "kT = 3 eV": {"value": 2.2e-15, "with_the_methods'_highest_and_lowest_ionisation_energies": [2e-15, 2.2e-15]}, "kT = 5 eV": {"value": 1.4e-14, "with_the_methods'_highest_and_lowest_ionisation_energies": [1.3e-14, 1.4e-14]}, "kT = 10 eV": {"value": 7.8e-14, "with_the_methods'_highest_and_lowest_ionisation_energies": [7.6e-14, 7.8e-14]}}, "on_G₀W₀'s_levels": {"G₀W₀_levels_[binding_eV,kinetic_eV,electrons,make-up]": [[8.4, 125.6, 2, "74% Mn 3d"], [8.6, 90.9, 2, "45% Mn 3d, 31% C 2p"], [8.9, 129.8, 2, "78% Mn 3d"], [9.6, 78.0, 2, "48% C 2p, 38% Mn 3d"], [13.7, 29.9, 4, "55% C 2p, 36% H 1s"], [14.7, 64.2, 4, "30% O 2p, 27% C 2s"], [15.8, 54.8, 8, "62% O 2p, 29% C 2p"], [16.1, 52.8, 4, "58% O 2p, 34% C 2p"], [16.5, 54.4, 2, "48% O 2p, 29% C 2p"], [18.8, 71.6, 4, "54% O 2p, 20% O 2s"], [19.4, 58.7, 2, "31% O 2p, 30% C 2s"], [21.5, 34.2, 2, "51% C 2s, 40% H 1s"], [34.7, 78.7, 6, "57% O 2s"], [58.4, 92.9, 6, "98% Mn 3p", "DFT's"], [91.1, 50.7, 2, "95% Mn 3s", "DFT's"], [281.9, 435.4, 8, "99% C 1s", "DFT's"], [525.2, 793.7, 6, "100% O 1s", "DFT's"]], "BEB_cross_section_Å²": {"10 eV": 0.34, "12 eV": 0.957, "15 eV": 1.98, "20 eV": 4.95, "30 eV": 10.0, "50 eV": 14.6, "70 eV": 16.2, "100 eV": 16.5, "200 eV": 14.1, "500 eV": 8.87, "1000 eV": 5.54}, "its_peak": {"eV": 90, "Å²": 16.5}, "BEB_rate_coefficient_for_Maxwellian_electrons_m³_per_s": {"kT = 2 eV": 4.8e-16, "kT = 3 eV": 3.2e-15, "kT = 5 eV": 1.9e-14, "kT = 10 eV": 1e-13}, "agreement": "Its first level, at 8.41 eV, is 1% above ωB97M-V's vertical ionisation energy. Its peak is 18% above that on Hartree–Fock's levels, and its rate at kT = 3 eV is 47% above theirs."}, "in_ωB97M-V": {"dipole_moment_D": 1.82, "mean_polarisability_Å³": 13.4}, "atoms_in_ωB97X-D3(BJ)_Å": "Mn 0.000 0.000 0.000; C 0.922 -0.984 -1.426; H 0.104 -1.540 -1.921; H 1.759 -1.668 -1.294; H 1.242 -0.186 -2.122; C -1.198 1.137 0.838; O -1.930 1.836 1.363; C -0.224 -1.301 1.208; O -0.312 -2.155 1.960; C 1.398 0.616 0.932; O 2.321 0.954 1.511", "notes_on_the_results": {"doubts": ["The methods disagree on the spin of MnMe(CO)3: the triplet is lower in PBE0-D3(BJ), by up to 0.04 eV. The relaxed MnMe(CO)3 is taken as the singlet in every method."]}, "run_times": ["ωB97X-D3(BJ) relaxations of a neutral species, with its vibrations, and its single points in four functionals and with spin–orbit coupling, and its ions at that structure, its Hartree–Fock orbitals and its dipole in small fields, in PySCF (11 atoms): 1,746 s on 8 vCPUs (AMD EPYC).", "ωB97X-D3(BJ) single points of a neutral and its cation, with the neutral's Hartree–Fock orbitals and G0W0 levels, in PySCF (11 atoms): 130 s on 8 vCPUs (AMD EPYC)."]}